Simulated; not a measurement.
{"formula": "CsKTlSb", "space_group": "Amm2", "property": "Mössbauer parameters", "of": {"nucleus": "121Sb"}, "method": {"name": "r²SCAN+rVV10", "program": "dft", "known_error": "In our tests its isomer shifts missed 16 measured ones by 0.5 mm/s on average, and its quadrupole couplings missed 83 measured ones of various elements, three of them Sb's, by 10% in the median."}, "notes": ["The parameters are for atoms at rest. Velocities are for the γ ray of 37.13 keV. The coupling is eQVzz, for the ground level's tabulated quadrupole moment Q of −543 mb (Stone, IAEA, INDC(NDS)-0833, 2021).", "The isomer shift is against InSb, from the density at the nucleus by a straight line that is fitted to the measured shifts of 16 sites. In our tests that line put InSb itself at +0.47 mm/s, and not at zero. How well it ranks similar crystals hasn't been tested.", "Spin–orbit coupling is left out, which can move the gradients at and beside Tl and Sb. In our tests it moved some heavy elements' by next to nothing, and Bi's in Bi₂Se₃ by over half.", "The remaining notes are on the crystal's structure and ground state.", "With spin–orbit coupling a gap in r²SCAN+rVV10 is usually too narrow, so it needn't be nearer the real one than the gap without."], "caution": "The crystal's structure or ground state is in some doubt; see the notes after the results.", "structure": {"cell": {"a": 4.621, "b": 5.501, "c": 13.815}, "sites": [["Cs", "2a", 0, 0, 0], ["K", "2b", 0.5, 0, 0.2903], ["Tl", "2b", 0.5, 0, 0.5866], ["Sb", "2a", 0, 0, 0.7215]], "relaxed_in": "r²SCAN+rVV10", "starting_structure": "a calculated one from the Alexandria database"}, "values": {"sites": {"Sb": {"isomer_shift_mm_per_s": 0.05, "quadrupole_coupling_mm_per_s": -3.42, "Vzz_1e21_V_per_m2": 7.8, "asymmetry": 0.14, "Vzz_axis": "along a"}}}, "ground_state": {"method": "r²SCAN+rVV10", "program": "dft", "energy_above_hull_meV_per_atom": 53, "magnetic_order": "none"}, "notes_on_the_results": {"notes": ["By Löwdin's projections, Sb's valence shell holds 1.63 s and 3.88 p electrons, of which the p orbital along the axis of Vzz holds 1.18 electrons, and the two across it 1.35 each on average. These counts move charge from anions to cations, so they compare only between sites with like neighbours, and to about 0.03 electron. In our tests an imbalance of under 0.2 electron followed the gradient poorly. In a few test crystals an s electron was worth about −19 mm/s of shift, and a p electron +1.", "The remaining notes are on the crystal's structure and ground state.", "In r²SCAN+rVV10, a gap as narrow as this crystal's is often half the real one, or less."]}, "run_times": {"this_property": ["r²SCAN+rVV10 single point with electric field gradients (4 atoms, 216 k-points): 20 s on 4 vCPUs (Intel Xeon).", "r²SCAN+rVV10 single point (4 atoms, 216 k-points): 38 s on 4 vCPUs (Intel Xeon).", "Together these used 3.9 vCPU-minutes."]}}